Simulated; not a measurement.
{"formula": "Sr3Zn2Al3", "space_group": "Cmcm", "property": "optical response and colour of a metal", "method": {"name": "r²SCAN", "program": "dft", "known_error": "In our tests on 21 metals, its reflectance near 633 nm missed the measured one by 4 percentage points in the median, but by 19 to 28 in copper, TiN and AuAl₂, and in an earlier test by 38 in VN."}, "notes": ["The spectrum is that of independent particles, without local fields or spin–orbit coupling. The free electrons' damping isn't calculated, but taken as 0.1 eV. The transitions between bands are smeared by 0.1 eV, and their lifetimes, which would smooth peaks and dips, are left out.", "A reflectance is a flat surface's at normal incidence, and the colour is that of its mirror reflection in daylight. They and ε are means over polarisations. The film is free-standing and has that mean ε, and the sunlight is AM1.5G. The sphere is far smaller than the wavelength, and a value for a range is a mean over photon energy.", "The lowest plasmon is taken as the first energy at which ε₁ rises through zero with an ε₂ under 2, or under 5 if that zero is sharp. The strongest peak of energy loss can lie far higher. Over 8 eV ε₁ often grazes zero, so the plasmon can be many eV wide, and another zero could have counted. Its energy hasn't been tested against measurement."], "structure": {"cell": {"a": 4.253, "b": 11.976, "c": 16.848}, "sites": [["Sr", "4c", 0, 0.1618, 0.25], ["Sr", "8f", 0, 0.4593, 0.1053], ["Zn", "8f", 0, 0.2472, 0.6145], ["Al", "4c", 0, 0.8699, 0.25], ["Al", "8f", 0, 0.1872, 0.0328]], "relaxed_in": "r²SCAN", "starting_structure": "a calculated one from the Alexandria database"}, "values": {"unscreened_plasma_energy_of_free_electrons_eV": 2.97, "least_unscreened_plasma_energy_over_polarisations_eV": 1.97, "polarisation_of_plasmon_and_onset": "along a", "lowest_plasmon_eV": 10.87, "interband_onset_eV": null, "reflectance_percent": {"450 nm": 52, "550 nm": 51, "633 nm": 52, "650 nm": 52}, "permittivity_at_633_nm": {"ε1": -0.71, "ε2": 17}, "interband_ε2": {"0.5 eV": 42, "0.75 eV": 36, "1 eV": 26, "1.25 eV": 23, "1.5 eV": 20, "2 eV": 17, "3 eV": 11, "5 eV": 3.7}, "plasmonic_quality_−ε1/ε2_at_633_nm": 0.04, "colour_CIELAB": {"L*": 77, "a*": 1, "b*": 0, "C*": 1}, "sunlight_absorbed_by_an_opaque_piece_percent": 45, "daylight_through_a_10_nm_film_percent": 28, "width_of_hyperbolic_range_eV": 0.0, "absorption_of_a_small_sphere_in_water_um2_per_um3": {"400 to 700 nm": 18, "700 to 1350 nm": 6.7}, "mean_interband_ε2_from_800_to_2500_nm": 28}, "ground_state": {"method": "r²SCAN", "program": "dft", "energy_above_hull_meV_per_atom": 24, "magnetic_order": "none"}, "notes_on_the_results": {"notes": ["The free electrons' plasma energy is 2.97 eV (4.0 along a, 2.6 along b and 2.0 along c). The plasmon is given for light polarised along a, where the crystal conducts best. With the transitions between bands, the lowest plasmon lies at 10.87 eV, where that polarisation's ε₁ rises through zero and ε₂, with the free electrons' part, is 0.39.", "For light polarised along a, the ε₂ of the transitions between bands is already over 1 at 0.3 eV, the lowest energy that is looked at, so no onset is given. A clear window, in which it stays under 1 just above the plasmon, is looked for only where the plasmon lies under 5 eV.", "At 633 nm, by axis, ε is −2.1 + 15i along a, 3.6 + 15i along b and −3.6 + 20i along c. Depending on the polarisation, it reflects 52% along a, 45% along b and 57% along c, a contrast of 12 points.", "The absorption of a small sphere of it in water has no strong, clear peak between 0.5 and 5 eV, but rises to 150 μm² per μm³ by 5 eV. The sphere's plasmon needs ε₁ near −3.5 and a small ε₂.", "From 0.3 eV, the lowest energy that is looked at, to 2.32 eV, ε₁ is negative for one polarisation and positive for another, and that is the widest of several such stretches. But to count as hyperbolic it has to be larger in size than ε₂ in both, and no such range is 0.05 eV wide. Within that stretch it comes nearest at 0.52 eV, where ε is −51 + 56i along a, −9.8 + 44i along b and 28 + 41i along c."]}, "run_times": {"this_property": ["r²SCAN single point with independent-particle optics (16 atoms, 160 k-points, 40-point k-mesh for the optics, 214 bands, k·p interpolation between the k-points): 47 s on 16 vCPUs (AMD EPYC)."]}}